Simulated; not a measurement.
{"formula": "ZrNiRhIn", "space_group": "F-43m", "property": "plasma frequency and Fermi velocity", "method": {"name": "r²SCAN", "program": "The DFT code and BoltzTraP2 26.3.1", "known_error": "In our tests on 28 metals, its plasma frequencies missed the measured ones by 13% in the median and were mostly too high, most of all in the magnets Fe and FeSn, at 1.7 and 2.6 times the measured."}, "notes": ["BoltzTraP2 interpolated the bands from 169 irreducible k-points. The sums over the Fermi surface are at 300 K, without spin–orbit coupling, averaged over magnetic domains. The plasma frequency is Drude's, unscreened. All electrons are taken to have one mean free path λ, which isn't calculated. Correlations that make electrons heavier are left out.", "These are the figures of the magnetic order that is given, and can change much with that order.", "The remaining notes are on the crystal's structure and ground state.", "r²SCAN can give a metal moments that are too large, or that the real one lacks, and can choose the wrong order."], "values": {"plasma_frequency_eV": 2.12, "rms_fermi_velocity_1e5_m_per_s": 2.69, "resistivity_times_mean_free_path_1e-16_ohm_m2": 31.4}, "structure": {"cell": {"a": 6.391}, "sites": [["Zr", "4a", 0, 0, 0], ["Ni", "4c", 0.25, 0.25, 0.25], ["Rh", "4d", 0.75, 0.75, 0.75], ["In", "4b", 0.5, 0.5, 0.5]], "relaxed_in": "r²SCAN", "starting_structure": "a calculated one from the Open Quantum Materials Database"}, "ground_state": {"method": "r²SCAN", "program": "dft", "energy_above_hull_meV_per_atom": 46, "magnetic_order": "antiferromagnetic"}, "notes_on_the_results": {"notes": ["On their own k-mesh, these sums have 0.39 states per eV and atom at the Fermi level."]}, "run_times": {"this_property": ["r²SCAN single point with band energies, 3 runs (8 atoms, 1,728 k-points, spin-polarised): from 33 s (bands at 58 k-points) to 44 s (bands at 320 k-points) on 16 vCPUs (AMD EPYC), summing to 1.9 min.", "BoltzTraP2, band interpolation and Boltzmann transport, 2 runs (8 atoms, 10 bands): 5 s (58 irreducible k-points) and 6 s (169 irreducible k-points) on 4 vCPUs (AMD EPYC).", "Together these used 31 vCPU-minutes."]}}